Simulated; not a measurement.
{"formula": "SrCaTi2Ge2O10", "space_group": "P2_1", "property": "lattice thermal conductivity", "of": {"temperature_K": 600}, "method": {"name": "the phonons' Boltzmann equation with three-phonon, four-phonon and isotope scattering, and wave-like tunnelling between branches, on forces from r²SCAN", "program": "The DFT code, phono3py 4.13 and FourPhonon 1.3, with our own scripts for the force constants", "known_error": "In our test of r²SCAN near 300 K on 7 crystals with such strongly damped phonons, it was typically a factor of 1.4 from the measured value, and mostly too low."}, "notes": ["Sr and Ca are ordered here on sites with like surroundings, over which a real sample may mix them at random. The conductivity is the ordered model's. Scattering by disorder is left out, so the disordered alloy's may be several times lower, above all where it mixes unlike masses.", "The conductivity is a mean over directions, for the perfect lattice as it is at 0 K, whether or not that survives to this temperature.", "The force constants were fitted to the forces in 142 randomly displaced supercells, with Born charges found by perturbation theory with r²SCAN.", "The strongest bonds set the cubic forces' share, which says little of a loosely held atom.", "The carriers' medians are weighted by the heat that each mode carries, and that of the free path needn't be the product of the other two. These medians follow whichever modes still carry the heat, so more scattering can raise them.", "Branches are counted from the lowest at each wavevector.", "The phonons' mesh has 175 wavevectors, and a listed mode's share of the heat is that of all its equivalent wavevectors together. The modes nearest Γ also stand for the longer waves that the mesh misses, so their shares, and those of the lowest frequencies, depend on the mesh.", "Tunnelling between branches is in the conductivity, and is left out of the shares of the heat and of the medians.", "Wavevectors q are in the reciprocal axes of the conventional cell.", "The remaining notes are on the crystal's structure and ground state.", "In a wide-gap oxide of Ti, V, Nb, Ta, Mo or W, the gap in r²SCAN is typically 0 to 15% below the measured edge of absorption, by our tests."], "caution": "Some of these results are doubtful; see the notes after them.", "structure": {"cell": {"a": 6.735, "b": 8.977, "c": 7.19, "beta": 113.66}, "sites": [["Sr", "2a", 0.248, 0, 0.0056], ["Ca", "2a", 0.2493, 0.3458, 0.5018], ["Ti", "2a", 0.2441, 0.6729, 0.7568], ["Ti", "2a", 0.2561, 0.6686, 0.2636], ["Ge", "2a", 0.2511, 0.356, 0.001], ["Ge", "2a", 0.2507, 0.9876, 0.5023], ["O", "2a", 0.05, 0.2383, 0.8344], ["O", "2a", 0.0655, 0.1117, 0.3301], ["O", "2a", 0.1388, 0.8773, 0.6378], ["O", "2a", 0.1596, 0.4618, 0.1558], ["O", "2a", 0.25, 0.604, 0.5], ["O", "2a", 0.2499, 0.7288, 0.9998], ["O", "2a", 0.3424, 0.4627, 0.8467], ["O", "2a", 0.3625, 0.876, 0.3674], ["O", "2a", 0.4363, 0.1136, 0.6704], ["O", "2a", 0.4502, 0.2372, 0.167]], "relaxed_in": "r²SCAN", "starting_structure": "a calculated one from the Materials Project"}, "values": {"conductivity_W_per_m_K": 2.2, "conductivity_by_axis_W_per_m_K": {"a": 2.2, "b": 2.1, "c": 2.1}, "principal_conductivities_W_per_m_K": [2.1, 2.1, 2.4], "isotopically_pure_conductivity_W_per_m_K": 2.2, "conductivity_in_100_nm_grains_W_per_m_K": 2.0, "conductivity_by_axis_within_one_100_nm_grain_W_per_m_K": {"a": 2.1, "b": 1.9, "c": 2.1}, "frequency_below_which_heat_is_carried_in_100_nm_grains_cm-1": {"50%": 81, "90%": 531}, "percent_of_heat_by_the_lowest_three_branches_in_100_nm_grains": 44, "lattice_thermal_diffusivity_mm2_per_s": 0.71, "isochoric_heat_capacity_MJ_per_m3_K": 3.06, "heat_carriers": {"median_free_path_nm": 5.3, "median_speed_km_per_s": 3.1, "median_lifetime_ps": 1.7, "percent_of_heat_capacity_that_carries_half_the_heat": 0.8}, "frequency_below_which_heat_is_carried_cm-1": {"50%": 69, "90%": 463}, "percent_of_heat_by_frequency_cm-1": {"0 to 100": 64, "100 to 200": 15, "200 to 300": 5, "300 to 400": 4, "400 to 500": 2, "500 to 600": 5, "over 600": 5}, "percent_of_heat_by_branch": {"1": 14, "2": 23, "3": 11, "4": 12, "5": 4, "6": 2, "7 to 96": 35}, "modes_that_carry_the_most_heat": [{"branch": 4, "at": "q = (0, 1/5, 0)", "equivalent_wavevectors": 2, "frequency_cm-1": 58, "speed_km_per_s": 7.6, "lifetime_ps": 7.2, "percent_of_heat": 7.0}, {"branch": 2, "at": "q = (1/7, 0, 0)", "equivalent_wavevectors": 2, "frequency_cm-1": 32, "speed_km_per_s": 4.0, "lifetime_ps": 16, "percent_of_heat": 4.3}, {"branch": 2, "at": "q = (0, 1/5, 0)", "equivalent_wavevectors": 2, "frequency_cm-1": 30, "speed_km_per_s": 3.8, "lifetime_ps": 15, "percent_of_heat": 3.7}, {"branch": 2, "at": "q = (1/7, 0, −1/5)", "equivalent_wavevectors": 2, "frequency_cm-1": 37, "speed_km_per_s": 4.6, "lifetime_ps": 7.4, "percent_of_heat": 3.4}, {"branch": 1, "at": "q = (1/7, 0, 0)", "equivalent_wavevectors": 2, "frequency_cm-1": 24, "speed_km_per_s": 3.0, "lifetime_ps": 20, "percent_of_heat": 3.2}, {"branch": 2, "at": "q = (0, 0, 1/5)", "equivalent_wavevectors": 2, "frequency_cm-1": 42, "speed_km_per_s": 4.6, "lifetime_ps": 6.1, "percent_of_heat": 2.8}, {"branch": 2, "at": "q = (0, 1/5, 1/5)", "equivalent_wavevectors": 4, "frequency_cm-1": 52, "speed_km_per_s": 3.7, "lifetime_ps": 3.6, "percent_of_heat": 1.6}, {"branch": 1, "at": "q = (1/7, 1/5, −1/5)", "equivalent_wavevectors": 4, "frequency_cm-1": 42, "speed_km_per_s": 3.1, "lifetime_ps": 4.7, "percent_of_heat": 1.6}], "heat_capacity_weighted_anharmonic_linewidth_percent_of_frequency": 6.1, "cubic_forces_at_classical_thermal_displacements_percent_of_harmonic": 22, "four_phonon_percent_of_heat_carrying_phonons_scattering": 14, "tunnelling_percent_of_conductivity": 48}, "ground_state": {"method": "r²SCAN", "program": "dft", "energy_above_hull_meV_per_atom": 0, "magnetic_order": "none"}, "notes_on_the_results": {"notes": ["The direction of the lowest principal value lies 21° from c.", "The conductivity would be 9% higher without four-phonon scattering, and unchanged in the relaxation-time approximation.", "Our own correction for the longest sound waves, which phono3py's mesh samples poorly, gives 8% of the conductivity.", "The grains' walls are taken to scatter every phonon. The conductivity in grains includes 1.0 W/(m K) of tunnelling, which was calculated again with the walls' scattering added to the modes' widths. The values by axis within one grain include tunnelling.", "Tunnelling isn't calculated again for the mean values without four-phonon scattering and with one isotope of each element, but is held at 1.0 W/(m K).", "By the fitted force constants, the lowest optical mode at Γ is 54 cm⁻¹, with 77% of its kinetic energy on Sr and 11% on O; and the lowest mode of the waves that double the cell, at q = (0, 1/2, 0), is 35 cm⁻¹, moving the atoms mostly along c, with 48% of its kinetic energy on Sr, 20% on O, 14% on Ge and 12% on Ti. Under 40 cm⁻¹ the fit can be off by tens of cm⁻¹, and can hide a weak instability. A mode can be low because its atoms are heavy, so these shares needn't show which atom is held most loosely.", "At 600 K its phonons are strongly damped. Heat then also shifts their frequencies, which is left out, and can change the value by a third or more.", "A separate calculation of its harmonic spectrum, by frozen waves, found no imaginary mode at its own wavevectors."]}, "run_times": {"this_property": ["Drawing of randomly displaced supercells: 8 s on 4 vCPUs (Intel Xeon).", "r²SCAN single point, 25 runs: from 10 s (128 atoms, 2 k-points) to 44 s (160 atoms, 4 k-points) on 16 vCPUs, summing to 8.2 min.", "r²SCAN single point, 115 runs: from 16 s (96 atoms, 2 k-points) to 4.2 min (160 atoms, 4 k-points) on 4 vCPUs, summing to 2.4 h.", "r²SCAN single point, 6 runs (160 atoms, 4 k-points): 4 s each on one H100 GPU, summing to 22 s.", "r²SCAN DFPT permittivity and Born charges with their ground state (32 atoms, 24 k-points, further k-points of its own for the field's response): 10 min on 4 vCPUs (AMD EPYC 7R43).", "phono3py and FourPhonon, phonon Boltzmann transport with three-phonon scattering and randomly sampled four-phonon processes, after a fit of force constants to given forces (32 atoms, 175 three-phonon q-points): 27 min on 32 vCPUs (Intel Xeon).", "Together these used 27 vCPU-hours and 22 s of an H100."]}}